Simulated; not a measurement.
{"formula": "HfTaMo2", "space_group": "P4/mmm", "property": "Bader charges", "method": {"name": "r²SCAN, with Bader's analysis of the density", "program": "our DFT code", "known_error": "In our tests on over 100 crystals, our DFT code's and VASP's mean charges of an element differed by 0.01 e in the median, and by about 0.3 e at most, in perchlorates, where our DFT code's match a calculation with all the electrons."}, "notes": ["A Bader charge is not an oxidation state: in a salt it's usually smaller, and in an alloy it also counts how the atoms share the space.", "Our own script averages the atoms' charges, and gives any maximum of the density on a bond between two like atoms of a non-metal or metalloid to those atoms.", "Electrons between the atoms, as in an electride, count as an atom's unless the density has a maximum there.", "The values leave out spin–orbit coupling."], "values": {"mean_charges_e": {"Hf": 1.07, "Ta": 0.52, "Mo": -0.8}, "mean_basin_volumes_Å3": {"Hf": 14.6, "Ta": 15.8, "Mo": 19.5}}, "structure": {"cell": {"a": 3.249, "c": 6.585}, "sites": [["Hf", "1a", 0, 0, 0], ["Ta", "1b", 0, 0, 0.5], ["Mo", "2h", 0.5, 0.5, 0.2622]], "relaxed_in": "r²SCAN", "starting_structure": "a calculated one from the Alexandria database"}, "ground_state": {"method": "r²SCAN", "program": "our DFT code", "energy_above_hull_meV_per_atom": 95, "magnetic_order": "none"}, "run_times": {"this_property": ["Our DFT code, r²SCAN single point with Bader charges (4 atoms, 2,800 k-points): 29 s on 4 vCPUs (Intel Xeon)."]}}